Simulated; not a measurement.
{"formula": "ScRh2", "space_group": "Fd-3m", "property": "electric field gradients and quadrupole couplings", "method": {"name": "r²SCAN", "program": "dft", "known_error": "In our tests on 74 crystals, 83 quadrupole couplings of various elements lay typically 10% from the measured ones, and within 25% four times in five, though small ones can be far off."}, "notes": ["The gradients are for atoms at rest. Vzz is the tensor's principal value of largest size."], "values": {"sites": {"Sc": {"Vzz_1e21_V_per_m2": 0.0}, "Rh": {"Vzz_1e21_V_per_m2": -4.69, "asymmetry": 0.0, "Vzz_axis": "along ⟨111⟩"}}}, "structure": {"origin_choice": 2, "cell": {"a": 7.296}, "sites": [["Sc", "8a", 0.125, 0.125, 0.125], ["Rh", "16d", 0.5, 0.5, 0.5]], "relaxed_in": "r²SCAN", "starting_structure": "a calculated one from the Open Quantum Materials Database"}, "ground_state": {"method": "r²SCAN", "program": "dft", "energy_above_hull_meV_per_atom": 55, "magnetic_order": "none"}, "notes_on_the_results": {"notes": ["Among the atoms of Rh, Vzz lies along 4 different directions.", "By Löwdin's projections, Rh's d orbitals hold 8.33 electrons, and dxy + dx²−y² − (dxz + dyz)/2 − dz² is +0.19, with z along the axis of Vzz. These counts move charge from anions to cations, so they compare only between sites with like neighbours, and to about 0.03 electron. A positive imbalance makes Vzz more positive, but uneven p orbitals, which aren't counted, often outweigh it."]}, "run_times": {"this_property": ["r²SCAN single point with electric field gradients, 2 runs (6 atoms): 11 s (2,000 k-points) and 19 s (16×16×16 k-mesh) on 4 vCPUs (Intel Xeon).", "r²SCAN single point (6 atoms, 1,024 k-points): 11 s on 4 vCPUs (Intel Xeon).", "Together these used 2.7 vCPU-minutes."]}}